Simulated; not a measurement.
{"subject": "Diffusion of Cl along the coincidence interface of Mo(110) with two sheets of graphene", "series": ["Solutes and the host's own atoms diffusing along the coincidence interface of Mo(110) with two sheets of graphene, in which the moving element changes", "Diffusion of Cl along interfaces of Mo (bcc), in which the liner or cap changes"], "method": "Plane-wave PAW r²SCAN+rVV10, at a cutoff of 450 eV, with no spin–orbit coupling, zero-point energy, tunnelling or entropy. The periodic cell has 184 sites and one defect, 10.4 Å from its images. Its size is fixed, as are the atoms at its second interface, 13.3 Å away through the Mo and 5.9 Å on the other side. The sheets were kept from sliding as a whole. The perfect crystal's cell has 128 sites, and meshes that are about as dense. A learned potential proposed the defect's forms and the hops between them, some of several atoms at once, from 4.5 Å into the Mo, where heights are negative, to 1.0 Å beyond the interface. The guest wasn't tried on the sites of the C or inside that, where it may lie lower. An optimiser of ours then relaxed on r²SCAN+rVV10's forces the forms that might be lowest, and the forms and saddles of the lowest routes, aiming at 0.03 eV/Å, on 4 k-points and with a Gaussian smearing of 0.25 eV. Those runs had no spin. It passed by those of the host's hops that the potential, corrected by the case's DFT results, put about 0.3 eV or more under their route's top. For some lesser hop it found only a path that stays under the route's top, and no saddle. Hops in which atoms pass from site to site in a ring round the cell were left out. Each relaxed hop was traced from end to end, in steps that move no atom by more than about 1 Å, so a short one may have no points but its ends and its top. No frequencies were calculated. Each energy is a single point on 28 k-points, with a search for lower electronic states, extrapolated from a smearing of 0.15 eV. There the program solves a few k-points and interpolates to the rest, and the search's trials take a coarser mesh. The other methods are such single points on r²SCAN+rVV10's deciding structures, on 28 k-points, scaled to their own volume of Mo: rev-vdW-DF2 (390 eV, lengths × 1.0015) and RPBE+D4 (390 eV, lengths × 0.9959). Lengths, charges and moments are r²SCAN+rVV10's. A route is a chain of hops that carries Cl on without end, at least partly along the named direction, and its migration barrier is its highest point over that defect's lowest form. A guest and its vacancy or extra atom travel together, within about half the cell's width, so routes on which they part are left out. Each activation energy counts from the lowest state in its own cell, so where the interface binds the mover it can have a higher one than the crystal and still carry more. An activation energy adds the cost of forming that defect from the lowest state of Cl in the same cell, with the host's atoms taken from or given to the perfect crystal.", "known_errors": "In random cases without a gap, a second search, twice as hard and on another potential, changed the easiest direction's value by 0.03 eV on average (2% of the mean value), and by over 0.1 eV in 4 of 32, and the other direction's by 0.02 eV on average (1% of the mean value), and by over 0.1 eV in 3 of 32. In tests, mostly of metals' grain boundaries, a new search in a cell of about twice the area changed the easiest direction's value by 0.15 eV on average (8% of the mean value), and by over 0.1 eV in 7 of 12, and the other direction's by 0.13 eV on average (6% of the mean value), and by over 0.1 eV in 3 of 11. One ordered boundary or interface at 0 K isn't a real one, which is more disordered and has many routes.", "lab_check": "This sort missed its lab check, of activation energies along wires' interfaces. Differences between liners or caps were off by 0.39 eV, or 128% of their measured size. Real liners and caps are often amorphous, and ours are crystals.", "clean_interface": {"method": "r²SCAN+rVV10", "surface_cells_of_wire_and_partner": [16, 22], "angle_between_their_shortest_lattice_vectors_deg": 6.2, "wire_strain_percent": 0, "partner_principal_strains_percent": [-0.1, -2.6], "wire_thickness_A": 13.3, "partner_thickness_A": 5.9, "wire_atoms_in_a_full_layer": 16, "wire_atoms_added_at_the_interface": 0, "wires_outer_layers": [{"atoms": 16, "spacing_from_the_partners_first_layer_A": 2.43}], "pairs_across_the_interface": {"Mo-C": {"shortest_A": 2.25, "within_2.76_A": {"pairs_per_nm2": 33.1, "mean_A": 2.51}}}, "work_of_separation_J_m2": 0.99, "work_of_parting_one_layer_within_the_wire_J_m2": 6.68, "found_by": "learned potentials' searches over translations and the number of the wire's atoms, with the lowest forms relaxed in r²SCAN+rVV10. The orientation and termination were chosen, and the interface was kept sharp."}, "doubts": ["Some of these results are doubtful; see the notes after them."], "in_the_perfect_crystal": [{"defect": "Cl on a site", "searched": {"PET-MAD": {"starts": 5, "forms": 1}, "r²SCAN+rVV10": {"forms": 1}}, "forms": [{"form": "A", "Cl": {"neighbours_A": {"Mo": [2.49, 2.49, 2.49, 2.49]}, "next_atom_beyond_those_A": 2.8, "Voronoi_volume_A3": 15.6, "from_the_nearest_Mo_site_A": 0.44, "Bader_charge_e": -0.8}, "over_the_lowest_form_eV": {"r²SCAN+rVV10": 0.0}}], "lowest_form_over_the_lowest_state_of_Cl_here_eV": {"r²SCAN+rVV10": 0.0, "rev-vdW-DF2": 0.0, "RPBE+D4": 0.0}}, {"defect": "Cl in place of Mo, with one Mo vacancy", "not_calculated": "The learned potential put this defect's forms, and any routes that it found, over 1 eV above another's."}, {"defect": "Cl as an interstitial, or on a site beside an interstitial Mo atom", "searched": {"PET-MAD": {"starts": 46, "forms": 3, "paths": 210}, "r²SCAN+rVV10": {"forms": 3, "paths": 4, "further_tops_looked_at": 8}}, "forms": [{"form": "A", "Cl": {"neighbours_A": {"Mo": [2.17, 2.17, 2.17, 2.17]}, "next_atom_beyond_those_A": 2.85, "Voronoi_volume_A3": 12.2, "from_the_nearest_Mo_site_A": 1.76, "Bader_charge_e": -0.99}, "over_the_lowest_form_eV": {"r²SCAN+rVV10": 0.0}}, {"form": "B", "Cl": {"neighbours_A": {"Mo": [2.13, 2.13, 2.32, 2.32, 2.32, 2.32]}, "next_atom_beyond_those_A": 3.55, "Voronoi_volume_A3": 11.4, "from_the_nearest_Mo_site_A": 1.57, "Bader_charge_e": -1.08}, "over_the_lowest_form_eV": {"r²SCAN+rVV10": 0.13}}], "lowest_form_over_the_lowest_state_of_Cl_here_eV": {"r²SCAN+rVV10": 3.03, "rev-vdW-DF2": 3.1, "RPBE+D4": 3.2}, "main_hops": [{"hop": 1, "between_forms": ["A", "A"], "atoms_that_move_A": [["Cl", 1.92]], "Cl_at_the_top": {"neighbours_A": {"Mo": [2.15, 2.15, 2.17, 2.37, 2.4]}, "next_atom_beyond_those_A": 2.89, "Voronoi_volume_A3": 12.4, "Bader_charge_e": -1.0}, "top_over_its_two_ends_eV": {"r²SCAN+rVV10": [0.09, 0.09]}, "top_over_the_lowest_form_eV": {"r²SCAN+rVV10": 0.09}}], "lowest_route_in_any_direction": {"hops_in_a_repeat": 2, "repeat_A": 3.14, "highest_hop": 1, "migration_barrier_eV": {"r²SCAN+rVV10": 0.09, "rev-vdW-DF2": 0.06, "RPBE+D4": 0.07}}}], "at_the_interface": [{"defect": "Cl on a site", "searched": {"PET-MAD": {"starts": 48, "forms": 32}, "r²SCAN+rVV10": {"forms": 3}}, "forms": [{"form": "A", "Cl": {"height_A": -0.83, "neighbours_A": {"Mo": [2.45, 2.5, 2.51, 2.63], "C": [2.82, 2.84, 3.04, 3.04]}, "next_atom_beyond_those_A": 3.14, "Voronoi_volume_A3": 17.4, "from_the_nearest_Mo_site_A": 0.89, "Bader_charge_e": -0.71}, "over_the_lowest_form_eV": {"r²SCAN+rVV10": 0.0}}, {"form": "B", "Cl": {"height_A": -0.82, "neighbours_A": {"Mo": [2.43, 2.49, 2.49, 2.6]}, "next_atom_beyond_those_A": 2.89, "Voronoi_volume_A3": 17.2, "from_the_nearest_Mo_site_A": 1.05, "Bader_charge_e": -0.72}, "over_the_lowest_form_eV": {"r²SCAN+rVV10": 0.04}}], "lowest_form_over_the_lowest_state_of_Cl_here_eV": {"r²SCAN+rVV10": 0.0, "rev-vdW-DF2": 0.0, "RPBE+D4": 0.0}}, {"defect": "Cl in place of Mo, with one Mo vacancy", "searched": {"PET-MAD": {"starts": 352, "forms": 227, "paths": 215}, "r²SCAN+rVV10": {"forms": 23, "paths": 13, "further_tops_looked_at": 16}}, "forms": [{"form": "A", "Cl": {"height_A": -0.97, "neighbours_A": {"Mo": [2.42, 2.47, 2.5]}, "next_atom_beyond_those_A": 2.82, "Voronoi_volume_A3": 20.1, "from_the_nearest_Mo_site_A": 0.95, "Bader_charge_e": -0.67}, "emptiest_Mo_site_before_it_was_emptied": {"height_A": -1.18, "neighbours_A": {"C": [2.51, 2.57, 2.91, 3.07], "Mo": [2.7, 2.7, 2.7, 2.71, 2.72, 2.75, 3.09, 3.13, 3.15, 3.18]}, "next_atom_beyond_those_A": 3.19, "Voronoi_volume_A3": 15.4}, "nearest_atom_to_that_site_now_A": 2.2, "Cl_to_that_A": 2.2, "over_the_lowest_form_eV": {"r²SCAN+rVV10": 0.0}}, {"form": "B", "Cl": {"height_A": -1.14, "neighbours_A": {"Mo": [2.57, 2.59, 2.69, 2.71], "C": [2.94, 2.98]}, "next_atom_beyond_those_A": 3.23, "Voronoi_volume_A3": 21.0, "from_the_nearest_Mo_site_A": 1.36, "Bader_charge_e": -0.68}, "emptiest_Mo_site_before_it_was_emptied": {"height_A": -1.23, "neighbours_A": {"Mo": [2.63, 2.65, 2.71, 2.71, 2.71, 2.75, 3.08, 3.11, 3.14, 3.14], "C": [2.97, 3.02, 3.09, 3.24]}, "next_atom_beyond_those_A": 3.3, "Voronoi_volume_A3": 16.4}, "nearest_atom_to_that_site_now_A": 1.37, "Cl_to_that_A": 1.37, "over_the_lowest_form_eV": {"r²SCAN+rVV10": 0.1}}, {"form": "C", "Cl": {"height_A": -1.16, "neighbours_A": {"Mo": [2.57, 2.57, 2.66, 2.74], "C": [2.91, 2.97, 3.12]}, "next_atom_beyond_those_A": 3.24, "Voronoi_volume_A3": 20.7, "from_the_nearest_Mo_site_A": 1.37, "Bader_charge_e": -0.68}, "emptiest_Mo_site_before_it_was_emptied": {"height_A": -1.17, "neighbours_A": {"C": [2.56, 2.74, 2.83, 3.06, 3.13], "Mo": [2.66, 2.72, 2.72, 2.73, 2.74, 2.75, 3.12, 3.12, 3.15, 3.18]}, "next_atom_beyond_those_A": 3.3, "Voronoi_volume_A3": 15.6}, "nearest_atom_to_that_site_now_A": 1.38, "Cl_to_that_A": 1.38, "over_the_lowest_form_eV": {"r²SCAN+rVV10": 0.18}}, {"form": "D", "Cl": {"height_A": -0.9, "neighbours_A": {"Mo": [2.36, 2.4, 2.51], "C": [2.71, 2.89, 2.89]}, "next_atom_beyond_those_A": 3.1, "Voronoi_volume_A3": 20.0, "from_the_nearest_Mo_site_A": 1.59, "Bader_charge_e": -0.69}, "emptiest_Mo_site_before_it_was_emptied": {"height_A": -1.18, "neighbours_A": {"C": [2.51, 2.57, 2.91, 3.07], "Mo": [2.7, 2.7, 2.7, 2.71, 2.72, 2.75, 3.09, 3.13, 3.15, 3.18]}, "next_atom_beyond_those_A": 3.19, "Voronoi_volume_A3": 15.4}, "nearest_atom_to_that_site_now_A": 1.64, "Cl_to_that_A": 1.64, "over_the_lowest_form_eV": {"r²SCAN+rVV10": 0.76}}], "lowest_form_over_the_lowest_state_of_Cl_here_eV": {"r²SCAN+rVV10": 0.03, "rev-vdW-DF2": 0.07, "RPBE+D4": 0.59}, "main_hops": [{"hop": 1, "between_forms": ["one that isn't listed", "one that isn't listed"], "atoms_that_move_A": [["Mo", 2.96], ["Cl", 1.45]], "Cl_at_the_top": {"height_A": -1.06, "neighbours_A": {"Mo": [2.46, 2.61, 2.68, 2.69, 3.07, 3.11], "C": [2.82, 2.82, 3.12, 3.13]}, "next_atom_beyond_those_A": 3.2, "Voronoi_volume_A3": 17.6, "Bader_charge_e": -0.74}, "top_over_the_lowest_form_eV": {"r²SCAN+rVV10": 2.48}}, {"hop": 2, "between_forms": ["one that isn't listed", "one that isn't listed"], "atoms_that_move_A": [["Mo", 2.78], ["Cl", 1.98]], "Cl_at_the_top": {"height_A": -1.19, "neighbours_A": {"Mo": [2.46, 2.54, 2.59, 2.74, 3.0], "C": [2.97, 2.99, 3.08, 3.11, 3.12]}, "next_atom_beyond_those_A": 3.13, "Voronoi_volume_A3": 17.8, "Bader_charge_e": -0.73}, "top_over_the_lowest_form_eV": {"r²SCAN+rVV10": 2.55}}, {"hop": 3, "between_forms": ["D", "C"], "atoms_that_move_A": [["Mo", 2.91], ["Cl", 1.3]], "Cl_at_the_top": {"height_A": -1.0, "neighbours_A": {"Mo": [2.44, 2.46, 2.53], "C": [2.78, 2.85, 3.02]}, "next_atom_beyond_those_A": 3.12, "Voronoi_volume_A3": 18.0, "Bader_charge_e": -0.72}, "top_over_its_two_ends_eV": {"r²SCAN+rVV10": [1.82, 2.4]}, "top_over_the_lowest_form_eV": {"r²SCAN+rVV10": 2.58}}], "lowest_route_along_[-111]": {"hops_in_a_repeat": 15, "repeat_A": {"[-111]": 1.81, "[1-12]": 10.27}, "highest_hop": 3, "migration_barrier_eV": {"r²SCAN+rVV10": 2.58, "rev-vdW-DF2": 2.42, "RPBE+D4": 2.36}}, "lowest_route_along_[1-12]": {"hops_in_a_repeat": 15, "repeat_A": {"[-111]": 1.81, "[1-12]": 10.27}, "highest_hop": 3, "migration_barrier_eV": {"r²SCAN+rVV10": 2.58, "rev-vdW-DF2": 2.42, "RPBE+D4": 2.36}}}, {"defect": "Cl as an interstitial, or on a site beside an interstitial Mo atom", "not_calculated": "The learned potential put this defect's forms, and any routes that it found, over 1 eV above another's."}], "result": {"in the perfect crystal": {"carried_in_r²SCAN+rVV10_by": "Cl as an interstitial, or on a site beside an interstitial Mo atom", "activation_energy_eV": {"r²SCAN+rVV10": 3.12, "rev-vdW-DF2": 3.16, "RPBE+D4": 3.26}}, "along [-111]": {"carried_in_r²SCAN+rVV10_by": "Cl in place of Mo, with one Mo vacancy", "activation_energy_eV": {"r²SCAN+rVV10": 2.61, "rev-vdW-DF2": 2.49, "RPBE+D4": 2.95}}, "along [1-12]": {"carried_in_r²SCAN+rVV10_by": "Cl in place of Mo, with one Mo vacancy", "activation_energy_eV": {"r²SCAN+rVV10": 2.61, "rev-vdW-DF2": 2.49, "RPBE+D4": 2.95}}, "segregation_energy_eV_negative_if_bound": {"r²SCAN+rVV10": -3.57, "rev-vdW-DF2": -3.12, "RPBE+D4": -3.27}, "easiest_top_over_the_lowest_state_in_the_perfect_crystal_eV": {"r²SCAN+rVV10": -0.96, "rev-vdW-DF2": -0.63, "RPBE+D4": -0.32}, "easiest_direction_less_the_perfect_crystal_eV": {"r²SCAN+rVV10": -0.52, "rev-vdW-DF2": -0.68, "RPBE+D4": -0.31}, "agreement": "The methods agree on the sign. In r²SCAN+rVV10, rev-vdW-DF2 and RPBE+D4 the activation energy is lower along the interface. They span 0.37 eV, or 54% of the largest.", "with_the_segregation_energy_counted": {"about": "That difference plus the segregation energy is the change in the activation energy of the flux of Cl, while it's dilute and in equilibrium with the perfect crystal. A strongly bound one soon fills its sites, and then gains less.", "easiest_direction_less_the_perfect_crystal_eV": {"r²SCAN+rVV10": -4.08, "rev-vdW-DF2": -3.8, "RPBE+D4": -3.59}, "agreement": "The methods agree on the sign. In r²SCAN+rVV10, rev-vdW-DF2 and RPBE+D4 that flux has a lower activation energy along the interface. They span 0.49 eV, or 12% of the largest."}, "log10_rates": {"about": "The common logarithm of (kT/h) exp(−E/kT), per second, with that activation energy as E. The prefactor is assumed, and entropies and correlation are left out, so it may be off by a few powers of ten.", "at_100_C": {"easiest direction": {"r²SCAN+rVV10": -22.4, "rev-vdW-DF2": -20.7, "RPBE+D4": -27.0, "spread": 6.3}, "perfect crystal": {"r²SCAN+rVV10": -29.2, "rev-vdW-DF2": -29.8, "RPBE+D4": -31.1, "spread": 1.9}}, "at_400_C": {"easiest direction": {"r²SCAN+rVV10": -6.4, "rev-vdW-DF2": -5.5, "RPBE+D4": -8.9, "spread": 3.4}, "perfect crystal": {"r²SCAN+rVV10": -10.2, "rev-vdW-DF2": -10.5, "RPBE+D4": -11.3, "spread": 1.1}}}}, "structures": {"of": "Cl in place of Mo, with one Mo vacancy, at the interface, relaxed in r²SCAN+rVV10", "cell_A": [[1.8149, 10.2666, 0.0], [-9.9819, 5.1333, 0.0], [1.5356, -0.8638, 19.158]], "interface_at_z_A": 9.58, "symbols": "C C C C C C C C C C C C C C C C C C C C C C C C C C C C C C C C C C C C C C C C C C C C Mo Mo Mo Mo Mo Mo Mo Mo Mo Mo Mo Mo Mo Mo Mo Mo C C C C C C C C C C C C C C C C C C C C C C C C C C C C C C C C C C C C C C C C C C C C Mo Mo Mo Mo Mo Mo Mo Mo Mo Mo Mo Mo Mo Mo Mo Mo Mo Mo Mo Mo Mo Mo Mo Mo Mo Mo Mo Mo Mo Mo Mo Mo Mo Mo Mo Mo Mo Mo Mo Mo Mo Mo Mo Mo Mo Mo Mo Mo Mo Mo Mo Mo Mo Mo Mo Mo Mo Mo Mo Mo Mo Mo Mo Mo Mo Mo Mo Mo Mo Mo Mo Mo Mo Mo Mo Mo Mo Mo Cl", "lowest_form_A": [[-6.44, 11.73, 13.68], [-5.47, 10.73, 13.52], [-4.09, 11.02, 13.56], [-3.12, 10.02, 13.72], [-1.77, 10.31, 14.09], [-0.78, 9.33, 14.22], [0.62, 9.62, 14.3], [1.61, 8.63, 14.22], [-5.86, 9.4, 13.68], [-4.89, 8.4, 13.66], [-3.52, 8.69, 13.7], [-2.56, 7.7, 13.98], [-1.18, 7.99, 14.18], [-0.19, 7.0, 14.26], [1.21, 7.29, 14.19], [2.19, 6.3, 14.02], [-7.6, 7.77, 14.23], [-6.64, 6.76, 14.11], [-5.28, 7.09, 13.94], [-4.32, 6.07, 14.05], [-2.96, 6.37, 14.09], [-1.99, 5.36, 14.28], [-0.59, 5.66, 14.36], [0.4, 4.66, 14.29], [1.79, 4.97, 14.17], [-7.2, 9.11, 14.05], [-7.05, 5.42, 14.1], [-6.09, 4.4, 14.0], [-4.73, 4.73, 14.13], [-3.77, 3.72, 14.28], [-2.39, 4.03, 14.28], [-1.4, 3.03, 14.4], [0.0, 3.32, 14.39], [1.0, 2.32, 14.28], [-4.66, 13.35, 13.74], [-3.7, 12.34, 13.77], [-4.17, 2.38, 14.13], [-1.37, 11.65, 14.26], [-1.8, 1.7, 14.33], [-0.8, 0.7, 14.41], [0.6, 0.99, 14.32], [-8.41, 5.11, 14.13], [-6.99, 14.05, 14.03], [-6.04, 13.06, 13.74], [-5.23, 4.49, 16.46], [-6.16, 7.08, 16.45], [-1.6, 1.9, 16.57], [-2.49, 4.47, 16.54], [-3.43, 7.04, 16.46], [-4.33, 9.64, 16.54], [-5.24, 12.2, 16.53], [-7.96, 4.52, 16.47], [1.08, 1.96, 16.54], [0.21, 4.52, 16.55], [-0.71, 7.07, 16.53], [-1.64, 9.65, 16.5], [-2.53, 12.22, 16.48], [-7.04, 9.61, 16.46], [2.04, 7.05, 16.48], [1.11, 9.61, 16.55], [-7.08, 12.67, 10.58], [-7.49, 11.34, 10.59], [-4.7, 11.96, 10.5], [-5.1, 10.63, 10.39], [-2.31, 11.29, 10.67], [-2.72, 9.95, 10.48], [0.01, 10.59, 11.05], [-0.38, 9.28, 10.7], [-6.5, 10.33, 10.46], [-6.91, 9.0, 10.59], [-4.11, 9.63, 10.5], [-4.51, 8.3, 10.49], [-1.75, 8.94, 10.61], [-2.15, 7.59, 10.65], [0.57, 8.25, 10.72], [0.16, 6.91, 10.72], [-8.27, 8.69, 10.84], [1.34, 2.23, 11.08], [-5.91, 8.0, 10.47], [-6.31, 6.67, 10.62], [-3.53, 7.29, 10.67], [-3.92, 5.96, 10.77], [-1.2, 6.58, 10.85], [-1.59, 5.27, 11.18], [1.12, 5.88, 10.67], [0.72, 4.55, 10.9], [-7.68, 6.37, 10.84], [-8.09, 5.04, 10.79], [-5.31, 5.67, 10.63], [-5.71, 4.33, 10.66], [-2.96, 4.97, 11.1], [-3.36, 3.64, 11.11], [-0.63, 4.27, 11.26], [-1.01, 2.94, 11.43], [-7.11, 4.04, 10.59], [-5.7, 12.97, 10.48], [-4.72, 3.34, 10.77], [-3.3, 12.28, 10.61], [-2.4, 2.63, 11.31], [-0.97, 11.58, 11.06], [-0.03, 1.93, 11.33], [-0.44, 0.61, 11.19], [2.34, 9.89, 10.89], [1.93, 8.56, 10.75], [-6.18, 3.22, 18.65], [-7.06, 5.78, 18.64], [-0.73, 10.9, 18.69], [-3.46, 3.21, 18.68], [-4.34, 5.79, 18.64], [-5.23, 8.35, 18.64], [-6.15, 10.93, 18.65], [2.91, 8.36, 18.67], [0.2, 0.65, 18.71], [-0.71, 3.22, 18.72], [-1.62, 5.78, 18.7], [-2.52, 8.34, 18.67], [-3.44, 10.91, 18.67], [2.04, 3.22, 18.67], [1.13, 5.79, 18.68], [0.2, 8.35, 18.68], [-6.8, 13.07, 1.74], [-9.52, 5.36, 1.74], [-3.16, 10.49, 1.74], [-4.08, 13.07, 1.74], [-6.81, 5.37, 1.73], [-7.7, 7.93, 1.73], [-8.6, 10.5, 1.74], [0.46, 7.93, 1.74], [-0.44, 10.49, 1.75], [-3.17, 2.8, 1.75], [-4.08, 5.37, 1.74], [-4.99, 7.94, 1.74], [-5.89, 10.5, 1.72], [-0.44, 2.79, 1.75], [-1.34, 5.36, 1.75], [-2.26, 7.92, 1.74], [-7.72, 11.78, 3.96], [1.37, 9.23, 3.98], [-4.08, 9.21, 3.96], [-5.0, 11.78, 3.94], [-7.72, 4.09, 3.96], [-8.63, 6.65, 3.98], [0.44, 4.08, 3.96], [-0.45, 6.65, 3.97], [-1.35, 9.22, 3.99], [-2.27, 11.78, 3.95], [-5.0, 4.09, 3.97], [-5.91, 6.65, 3.95], [-6.82, 9.2, 3.97], [-1.37, 1.51, 3.98], [-2.26, 4.08, 3.97], [-3.17, 6.64, 3.96], [1.34, 5.36, 6.18], [0.43, 7.91, 6.23], [-5.01, 7.92, 6.14], [-5.9, 10.52, 6.13], [-6.82, 13.08, 6.16], [0.42, 0.2, 6.21], [-0.46, 2.77, 6.23], [-1.4, 5.34, 6.21], [-2.29, 7.9, 6.2], [-3.17, 10.51, 6.15], [-4.1, 13.1, 6.16], [-6.85, 5.39, 6.2], [-7.74, 7.92, 6.19], [-0.45, 10.48, 6.2], [-3.2, 2.78, 6.18], [-4.12, 5.37, 6.17], [0.55, 4.23, 8.41], [-0.46, 6.56, 8.41], [-5.93, 6.65, 8.32], [-6.76, 9.2, 8.3], [-7.7, 11.78, 8.3], [1.29, 9.06, 8.43], [-2.33, 4.08, 8.26], [-3.24, 6.65, 8.37], [-4.12, 9.25, 8.28], [-4.98, 11.86, 8.26], [-7.74, 4.13, 8.37], [-1.42, 9.22, 8.35], [-2.32, 11.77, 8.31], [-4.99, 4.08, 8.35], [-0.73, 2.19, 8.61]], "top_of_the_easiest_route_A": [[-6.44, 11.73, 13.68], [-5.47, 10.73, 13.52], [-4.09, 11.02, 13.56], [-3.12, 10.02, 13.72], [-1.77, 10.31, 14.09], [-0.78, 9.33, 14.22], [0.62, 9.62, 14.3], [1.61, 8.63, 14.22], [-5.86, 9.4, 13.68], [-4.89, 8.4, 13.66], [-3.52, 8.69, 13.7], [-2.56, 7.7, 13.98], [-1.18, 7.99, 14.18], [-0.19, 7.0, 14.26], [1.21, 7.29, 14.19], [2.19, 6.3, 14.02], [-7.6, 7.77, 14.23], [-6.64, 6.76, 14.11], [-5.28, 7.09, 13.94], [-4.32, 6.07, 14.05], [-2.96, 6.37, 14.09], [-1.99, 5.36, 14.28], [-0.59, 5.66, 14.36], [0.4, 4.66, 14.29], [1.79, 4.97, 14.17], [-7.2, 9.11, 14.05], [-7.05, 5.42, 14.1], [-6.09, 4.4, 14.0], [-4.73, 4.73, 14.13], [-3.77, 3.72, 14.28], [-2.39, 4.03, 14.28], [-1.4, 3.03, 14.4], [0.0, 3.32, 14.39], [1.0, 2.32, 14.28], [-4.66, 13.35, 13.74], [-3.7, 12.34, 13.77], [-4.17, 2.38, 14.13], [-1.37, 11.65, 14.26], [-1.8, 1.7, 14.33], [-0.8, 0.7, 14.41], [0.6, 0.99, 14.32], [-8.41, 5.11, 14.13], [-6.99, 14.05, 14.03], [-6.04, 13.06, 13.74], [-5.23, 4.49, 16.46], [-6.16, 7.08, 16.45], [-1.6, 1.9, 16.57], [-2.49, 4.47, 16.54], [-3.43, 7.04, 16.46], [-4.33, 9.64, 16.54], [-5.24, 12.2, 16.53], [-7.96, 4.52, 16.47], [1.08, 1.96, 16.54], [0.21, 4.52, 16.55], [-0.71, 7.07, 16.53], [-1.64, 9.65, 16.5], [-2.53, 12.22, 16.48], [-7.04, 9.61, 16.46], [2.04, 7.05, 16.48], [1.11, 9.61, 16.55], [-7.07, 12.68, 10.84], [-7.47, 11.36, 10.64], [-4.7, 11.97, 10.52], [-5.1, 10.64, 10.42], [-2.31, 11.28, 10.7], [-2.7, 9.94, 10.55], [0.01, 10.57, 11.23], [-0.38, 9.25, 11.06], [-6.5, 10.35, 10.46], [-6.9, 9.01, 10.54], [-4.1, 9.63, 10.52], [-4.5, 8.3, 10.47], [-1.72, 8.94, 10.71], [-2.14, 7.6, 10.67], [0.59, 8.24, 11.08], [0.19, 6.93, 10.82], [-8.28, 8.69, 10.68], [1.32, 2.23, 10.94], [-5.91, 8.0, 10.41], [-6.32, 6.66, 10.57], [-3.52, 7.29, 10.61], [-3.92, 5.97, 10.68], [-1.18, 6.59, 10.84], [-1.59, 5.27, 11.04], [1.14, 5.91, 10.67], [0.73, 4.56, 10.78], [-7.68, 6.36, 10.88], [-8.08, 5.04, 11.02], [-5.31, 5.67, 10.57], [-5.72, 4.33, 10.63], [-2.95, 4.97, 10.96], [-3.35, 3.64, 10.98], [-0.62, 4.26, 11.07], [-1.02, 2.94, 11.23], [-7.12, 4.04, 10.71], [-5.7, 12.98, 10.64], [-4.72, 3.34, 10.72], [-3.3, 12.27, 10.59], [-2.39, 2.64, 11.18], [-0.96, 11.58, 11.06], [-0.04, 1.93, 11.2], [-0.43, 0.6, 11.34], [2.37, 9.86, 11.28], [1.96, 8.53, 11.16], [-6.17, 3.21, 18.65], [-7.06, 5.78, 18.64], [-0.73, 10.9, 18.69], [-3.46, 3.21, 18.68], [-4.34, 5.79, 18.63], [-5.23, 8.35, 18.64], [-6.15, 10.93, 18.65], [2.92, 8.35, 18.67], [0.2, 0.65, 18.71], [-0.71, 3.22, 18.72], [-1.62, 5.78, 18.7], [-2.52, 8.34, 18.67], [-3.44, 10.9, 18.66], [2.04, 3.22, 18.67], [1.13, 5.79, 18.67], [0.2, 8.35, 18.68], [-6.79, 13.06, 1.73], [-9.51, 5.36, 1.73], [-3.16, 10.48, 1.74], [-4.07, 13.06, 1.74], [-6.8, 5.37, 1.73], [-7.7, 7.93, 1.72], [-8.61, 10.5, 1.74], [0.47, 7.93, 1.74], [-0.44, 10.49, 1.74], [-3.17, 2.79, 1.74], [-4.09, 5.37, 1.74], [-4.99, 7.93, 1.74], [-5.89, 10.49, 1.72], [-0.43, 2.79, 1.74], [-1.34, 5.36, 1.74], [-2.25, 7.92, 1.74], [-7.71, 11.77, 3.94], [1.38, 9.21, 3.96], [-4.08, 9.2, 3.95], [-4.99, 11.76, 3.94], [-7.71, 4.07, 3.94], [-8.62, 6.63, 3.97], [0.46, 4.09, 3.94], [-0.44, 6.66, 3.98], [-1.35, 9.22, 3.98], [-2.26, 11.77, 3.96], [-4.99, 4.07, 3.96], [-5.91, 6.64, 3.96], [-6.82, 9.19, 3.97], [-1.36, 1.5, 3.94], [-2.27, 4.09, 3.95], [-3.16, 6.64, 3.96], [1.34, 5.37, 6.18], [0.45, 7.91, 6.2], [-5.01, 7.92, 6.14], [-5.9, 10.47, 6.14], [-6.81, 13.01, 6.13], [0.43, 0.16, 6.2], [-0.49, 2.82, 6.09], [-1.38, 5.37, 6.22], [-2.28, 7.92, 6.2], [-3.17, 10.51, 6.15], [-4.06, 13.05, 6.15], [-6.81, 5.34, 6.17], [-7.78, 7.9, 6.24], [-0.47, 10.48, 6.21], [-3.16, 2.78, 6.2], [-4.09, 5.35, 6.17], [0.44, 4.23, 8.44], [-0.49, 6.69, 8.41], [-5.94, 6.61, 8.29], [-6.81, 9.18, 8.29], [-7.72, 11.73, 8.32], [0.04, 1.86, 8.28], [-2.23, 4.05, 8.3], [-3.23, 6.61, 8.32], [-4.09, 9.23, 8.29], [-5.01, 11.81, 8.27], [-7.68, 4.04, 8.28], [-1.47, 9.19, 8.34], [-2.28, 11.75, 8.32], [-4.99, 4.04, 8.35], [-10.06, 4.57, 8.58]]}, "notes_on_the_results": {"doubts": ["For Cl on a site, at the interface: in RPBE+D4, the program warns that its dispersion energy in the cell without the defect may not compare with other structures'.", "For Cl on a site, at the interface: in RPBE+D4, the program warns that its dispersion energy at its lowest form may not compare with other structures'.", "For Cl in place of Mo, with one Mo vacancy, at the interface: in RPBE+D4, the program warns that its dispersion energy in the cell without the defect may not compare with other structures'.", "For Cl in place of Mo, with one Mo vacancy, at the interface: in RPBE+D4, the program warns that its dispersion energy at its lowest form may not compare with other structures'.", "For Cl in place of Mo, with one Mo vacancy, at the interface: in RPBE+D4, the program warns that its dispersion energy at its highest point along [-111] may not compare with other structures'.", "For Cl in place of Mo, with one Mo vacancy, at the interface: in RPBE+D4, the program warns that its dispersion energy at its highest point along [1-12] may not compare with other structures'."]}, "run_times": ["r²SCAN+rVV10 stresses of the perfect crystal, for its lattice, in the DFT code (1 atoms): 11 s on 16 vCPUs (AMD EPYC).", "search for forms and paths on the learned potential PET-MAD, 24 runs (127 to 184 atoms): 3 to 1,820 s each on 8 vCPUs (AMD EPYC, Intel Xeon).", "search for forms and paths on the learned potential PET-MAD, 2 runs (183 to 185 atoms): 5,407 to 7,350 s each on 16 vCPUs (AMD EPYC).", "r²SCAN+rVV10 relaxations of forms, paths and saddles in the DFT code, 65 runs (128 to 184 atoms): 239 to 9,720 s each on 8 vCPUs (AMD EPYC, AMD EPYC 9755, Intel Xeon).", "r²SCAN+rVV10 single point, with a search for lower electronic states, in the DFT code, 2 runs (184 atoms): 739 to 960 s each on 16 vCPUs (AMD EPYC, Intel Xeon 6975P-C).", "rev-vdW-DF2 stresses of the perfect crystal, for its lattice, in the DFT code (1 atoms): 12 s on 16 vCPUs (AMD EPYC).", "rev-vdW-DF2 single point, with a search for lower electronic states, in the DFT code, 9 runs (128 to 184 atoms): 14 to 27 s each on one H100.", "RPBE+D4 stresses of the perfect crystal, for its lattice, in the DFT code (1 atoms): 9 s on 16 vCPUs (AMD EPYC).", "RPBE+D4 single point, with a search for lower electronic states, in the DFT code, 9 runs (128 to 184 atoms): 20 to 36 s each on one H100.", "r²SCAN+rVV10 single point, with a search for lower electronic states, in the DFT code, 12 runs (128 to 184 atoms): 33 to 58 s each on one H100.", "r²SCAN+rVV10 single point, with a search for lower electronic states, in the DFT code (128 atoms): 28 s on one H200.", "rev-vdW-DF2 single point, with a search for lower electronic states, in the DFT code (128 atoms): 14 s on one H200.", "RPBE+D4 single point, with a search for lower electronic states, in the DFT code (128 atoms): 29 s on one H200."]}